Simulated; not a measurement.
{"formula": "Pd3P2Se6S2", "space_group": "P-3m1", "property": "Seebeck coefficient against doping and temperature", "of": {"carriers": "electrons"}, "method": {"name": "Boltzmann equation at a constant relaxation time, on HSE06's bands with spin–orbit coupling, as our own script fitted them to its levels and r²SCAN's", "program": "The DFT code and BoltzTraP2 26.3.1", "known_error": "In our only tests with gaps over 1 eV in r²SCAN, on three oxides and TiCoSb, whose gaps reach 2.2 eV, it fell short of all 14 measured coefficients, typically by a third."}, "notes": ["BoltzTraP2 interpolated the bands from 96 k-points that symmetry leaves distinct, and misses further points near the edges by about 3 meV.", "Each mass is that of one parabolic band with as many electrons and the same conductivity or Seebeck coefficient.", "The values without an axis are for grains of all orientations side by side.", "While one sign of carrier conducts, the coefficient depends on how the relaxation time changes with energy, and not on its length. The second set of values has scattering in proportion to the density of states, which in doped crystals missed measurements by more, nearly always falling short, and sometimes had the wrong sign.", "Doping only moves the Fermi level in the static crystal's bands, which is crude at 10²¹ per cm³. Phonon drag and polarons are left out, and whether the crystal can be so doped or so heated isn't calculated.", "The remaining notes are on the crystal's structure and ground state.", "The gap in r²SCAN+rVV10 is typically 20 to 30% too narrow, by our tests."], "values": {"net_doping_per_cm3": [1e+18, 1e+19, 1e+20, 1e+21], "seebeck_coefficient_microvolt_per_K": {"300 K": [-462, -267, -94, -47], "600 K": [-551, -354, -171, -76], "900 K": [-622, -424, -237, -102]}, "seebeck_coefficient_with_scattering_by_density_of_states_microvolt_per_K": {"300 K": [-420, -231, -74, 48], "600 K": [-504, -307, -118, 45], "900 K": [-553, -355, -161, 12]}, "seebeck_coefficient_by_axis_microvolt_per_K": {"a": {"300 K": [-465, -270, -96, -44], "600 K": [-552, -356, -172, -73], "900 K": [-621, -424, -236, -100]}, "c": {"300 K": [-440, -246, -77, -85], "600 K": [-535, -339, -165, -106], "900 K": [-625, -428, -248, -127]}}, "conductivity_over_relaxation_time_1e18_per_ohm_m_s": {"300 K": [0.063, 0.62, 6.1, 36], "600 K": [0.058, 0.58, 5.5, 31], "900 K": [0.046, 0.46, 4.3, 26]}, "conductivity_over_relaxation_time_by_axis_1e18_per_ohm_m_s": {"a": {"300 K": [0.085, 0.85, 8.5, 49], "600 K": [0.08, 0.8, 7.7, 43], "900 K": [0.064, 0.64, 6.0, 36]}, "c": {"300 K": [0.017, 0.17, 1.4, 9.6], "600 K": [0.014, 0.13, 1.2, 8.1], "900 K": [0.011, 0.1, 0.95, 6.8]}}, "fermi_level_above_the_conduction_band_bottom_eV": {"300 K": [-0.07, -0.01, 0.09, 0.31], "600 K": [-0.21, -0.08, 0.06, 0.29], "900 K": [-0.37, -0.19, 0.0, 0.25]}, "conductivity_mass_in_electron_masses": {"300 K": [0.45, 0.45, 0.46, 0.79], "600 K": [0.48, 0.49, 0.51, 0.9], "900 K": [0.61, 0.61, 0.66, 1.1]}, "seebeck_mass_in_electron_masses": {"300 K": [0.79, 0.78, 0.72, 1.6], "600 K": [0.78, 0.78, 0.8, 1.3], "900 K": [0.9, 0.9, 0.94, 1.2]}, "highest_power_factor_over_relaxation_time_1e10_W_per_m_K2_s": {"300 K": 8.3, "600 K": 19, "900 K": 31}, "doping_at_that_power_factor_per_cm3": {"300 K": 8e+20, "600 K": 7e+20, "900 K": 5e+20}, "seebeck_coefficient_at_that_power_factor_microvolt_per_K": {"300 K": -52, "600 K": -89, "900 K": -140}, "with_a_coefficient_of_at_least_100_microvolt_per_K": {"highest_power_factor_over_relaxation_time_1e10_W_per_m_K2_s": {"300 K": 6.1, "600 K": 18}, "doping_at_that_power_factor_per_cm3": {"300 K": 5e+19, "600 K": 4e+20}, "seebeck_coefficient_at_that_power_factor_microvolt_per_K": {"300 K": -146, "600 K": -100}}, "gap_of_these_bands_eV": 2.07}, "structure": {"cell": {"a": 7.149, "c": 7.353}, "sites": [["Pd", "3e", 0.5, 0, 0], ["P", "2d", "1/3", "2/3", 0.35], ["Se", "6i", 0.175, 0.825, 0.1923], ["S", "2d", "1/3", "2/3", 0.6109]], "relaxed_in": "r²SCAN+rVV10", "starting_structure": "a calculated one, made by putting other elements into a structure from the Materials Project or the Crystallography Open Database and relaxing it with the learned potential PET-OMat"}, "ground_state": {"method": "r²SCAN+rVV10", "program": "dft", "energy_above_hull_meV_per_atom": 13, "magnetic_order": "none"}, "notes_on_the_results": {"notes": ["The bands are r²SCAN's, corrected by a fit to HSE06's own levels at 48 k-points. Near the edges the fit misses a point that is left out of it by about 12 meV, on average.", "The bands have a gap of 2.07 eV, against a gap of 1.36 eV in r²SCAN with spin–orbit coupling.", "Within 0.3 eV of their bottom, the conduction bands have minima at a point near k = (0, 0, 0.31) (2 valleys) and at M (one valley, 0.27 eV higher). Here k is in the reciprocal axes of the conventional cell. Valleys with a barrier of under 15 meV between them count as one.", "The highest power factor is sought among the dopings of 10¹⁷ to 10²¹ per cm³ that give the coefficient the carriers' own sign, and leave the Fermi level within 0.5 eV of the gap. At 300 and 600 K its coefficient is under 100 μV/K in size, so the carriers' own conduction of heat would leave a poor thermoelectric."]}, "run_times": {"this_property": ["r²SCAN single point, 2 runs (13 atoms): 6 s (36 k-points) and 25 s (135 k-points) on 4 vCPUs (Intel Xeon).", "r²SCAN single point with band energies, 2 runs (13 atoms, 36 k-points): 6 s (bands at 7 k-points) and 10 s (bands at 39 k-points) on 4 vCPUs (AMD EPYC 9R45).", "r²SCAN single point with band energies (13 atoms, 36 k-points, bands at 18 k-points): 3 s on one H100 GPU.", "r²SCAN+SOC single point with band energies, 6 runs (13 atoms, 36 k-points): from 10 s (bands at 12 k-points) to 42 s (bands at 74 k-points) on 16 vCPUs, summing to 2.6 min.", "Gaussian-process model of a hybrid's correction to the bands, 4 runs: 1 to 2 s each on 4 vCPUs (AMD EPYC), summing to 6 s.", "HSE06+SOC single point with band energies, 6 runs (13 atoms, 18 k-points, light settings): from 1.9 min (bands at 6 k-points) to 3.7 min (bands at 9 k-points) on 32 vCPUs (Intel Xeon), summing to 16 min.", "BoltzTraP2, band interpolation and Boltzmann transport (13 atoms, 13 bands, 96 irreducible k-points): 4 s on 4 vCPUs (AMD EPYC).", "BoltzTraP2, band interpolation and search for valleys (13 atoms, 13 bands, 96 irreducible k-points): 2 s on 4 vCPUs (AMD EPYC).", "Together these used 9.4 vCPU-hours and 3 s of an H100."]}}